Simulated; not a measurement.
{"formula": "Sr2Fe2P2N", "space_group": "C2/m", "property": "magnetic ordering temperature, exchange couplings and magnons", "method": {"name": "r²SCAN linear response, with a classical Monte Carlo", "program": "The DFT code and UppASD 6.0.2", "known_error": "On insulators it came within a fifth of the measured ordering temperature for 10 of 16 in our first test, but within a quarter for only 3 of 11 in a second, where it gave 0.5 to 5 times the measured one."}, "notes": ["These values belong to the calculated collinear order, which may well not be the real one, and another order would have others.", "The spins are turned slightly, with all the electrons free to relax, and the energy is mapped on E = −Σ J e·e over pairs of unit vectors, so a positive J favours parallel spins.", "The response is on a k-mesh of 60 points, with 292 empty bands and a smearing of 0.05 eV.", "The model leaves out anisotropy, which can hold a collinear order against a small gain.", "The Curie–Weiss temperature is much rougher than an ordering temperature, and can have the wrong sign where couplings compete.", "A coupling's neighbours are the number of such pairs that an atom of its first site has, on average.", "With the same couplings, quantum spins S would have mean-field and Curie–Weiss temperatures (S + 1)/S times as large as these classical ones.", "For Cr, Mn, Fe and Ni, r²SCAN's couplings are about 1.1 to 1.7 times too strong (judging by Alaei et al., arXiv:2504.15764). Classical spins order too low, which partly hides that in the temperature.", "The remaining notes are on the crystal's structure and ground state.", "r²SCAN's large moments can open a gap in a chalcogenide or pnictide of Fe, Co or Ni that is really a metal, as FeSe is, though a real gap may also be over twice as wide.", "r²SCAN can choose the wrong magnetic order, or give one to a crystal that really has none."], "caution": "Some of these results are doubtful; see the notes after them.", "structure": {"cell": {"a": 11.197, "b": 3.865, "c": 7.058, "beta": 122.39}, "sites": [["Sr", "4i", 0.4461, 0, 0.698], ["Fe", "4i", 0.1843, 0, 0.069], ["P", "4i", 0.191, 0, 0.7409], ["N", "2a", 0, 0, 0]], "relaxed_in": "r²SCAN", "starting_structure": "a calculated one from the Alexandria database"}, "values": {"neel_temperature_K": null, "mean_field_temperature_K": null, "curie_weiss_temperature_K": -1520, "model_keeps_the_order": false, "magnon_bandwidth_meV": null, "mean_spins_with_what_they_induce_μB": {"Fe": 3.27}, "chief_couplings": [{"pair": "Fe–Fe", "distance_Å": 2.9, "neighbours": 1, "spins": "opposed", "J_meV": -137.6}, {"pair": "Fe–Fe", "distance_Å": 2.9, "neighbours": 1, "spins": "parallel", "J_meV": 60.5}, {"pair": "Fe–Fe", "distance_Å": 3.7, "neighbours": 1, "spins": "opposed", "J_meV": -233.1}, {"pair": "Fe–Fe", "distance_Å": 3.87, "neighbours": 2, "spins": "opposed", "J_meV": -38.1}, {"pair": "Fe–Fe", "distance_Å": 5.35, "neighbours": 2, "spins": "parallel", "J_meV": 9.3}, {"pair": "Fe–Fe", "distance_Å": 6.19, "neighbours": 1, "spins": "opposed", "J_meV": -8.9}, {"pair": "Fe–Fe", "distance_Å": 6.19, "neighbours": 1, "spins": "parallel", "J_meV": 3.4}, {"pair": "Fe–Fe", "distance_Å": 6.4, "neighbours": 1, "spins": "opposed", "J_meV": -15.5}]}, "ground_state": {"method": "r²SCAN", "program": "dft", "energy_above_hull_meV_per_atom": 0, "magnetic_order": "antiferromagnetic"}, "notes_on_the_results": {"notes": ["In this calculation it is an insulator, with a gap of 0.45 eV. That is judged on a k-mesh, between whose points so narrow a gap may close.", "All of one atom's couplings add up to: Fe +543 meV. In such a sum each counts as positive where it favours this order. The model fades them out between 7 and 14 Å, and each sum is of the faded ones, though the chief couplings are given whole. Pairs that the crystal's symmetry relates have different couplings in this order, which no Heisenberg model on a rigid lattice would give. The couplings are therefore averaged for all but the magnons, and then add up to: Fe +344 meV. In the model, parallel spins lie 369 meV per spin above this order, with the structure held.", "Cooled in UppASD, the model ends in a spiral or canted state, 4.7 meV per spin below this order. That gain is 2.7% of the cooled state's energy. In that state the Fe–Fe pairs at 2.90 Å that are parallel in this order have a mean cosine of −0.22, and the Fe–Fe pairs at 2.90 Å that are opposed in this order have a mean cosine of −0.22.", "In a classical Monte Carlo (UppASD) the cooled state orders at 424 K, against 1370 K in mean field. Since that state isn't the collinear order that was calculated, neither of its temperatures is given as a value. Couplings from small turns may not hold so far from the calculated order, so they suggest only that turning some spins would lower it.", "The remaining notes are on the crystal's structure and ground state.", "In its magnetic order, a distortion shifts atoms by up to 0.02 Å, which is averaged out in the structure that is given."]}, "run_times": {"this_property": ["r²SCAN single point (28 atoms, 36 k-points, spin-polarised, light settings): 14 s on 16 vCPUs (AMD EPYC).", "r²SCAN single point with exchange couplings (28 atoms, 60 k-points, spin-polarised): 20 min on 16 vCPUs (AMD EPYC).", "UppASD, classical Heisenberg Monte Carlo temperature scan with the model's ground state and spin waves (8 spins and 724 couplings per cell, supercells of some thousands of spins): 41 s on 16 vCPUs (AMD EPYC).", "Together these used 5.6 vCPU-hours."]}}